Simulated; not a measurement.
{"series": "Crystals of Zn2 with 2 ligands bound by 1 C, 2 ligands bound by 1 N and 1 O to 2 metal atoms", "what_changes": "the ligands, or the crystal's form", "about": "These values are gathered from the members' own records, and the series may have further members that aren't given here. A pair of members is compared in the methods that have both. The methods disagree on it if two put it in opposite orders, each by more than any stated margin, and it's otherwise too close to tell if one is within that margin. Signs are counted likewise. A percentage is null where the mean size is within the margin. Agreement between methods doesn't show that they're right.", "quantities": [{"quantity": "the static energy of sublimation, in kJ/mol", "methods_and_checks": ["Plane-wave PAW DFT in VASP 6.6.1, at 520 eV, without spin–orbit coupling. rev-vdW-DF2 relaxed the crystal, with its cell and in its starting symmetry unless a mode at Γ proved clearly unstable, and the free molecule. r²SCAN-D4, r²SCAN+rVV10 and, in all but the dearest crystals, PBE0-D4 are single points on those structures. The compound is taken to stay this crystal and to evaporate whole: melting, other crystal forms, the loss of a ligand and decomposition weren't calculated, so a value doesn't show that it can be sublimed. In a check against measurements, rev-vdW-DF2 met our marks for enthalpies and temperatures, but missed our mark for changes between like compounds. They're mostly halides, carbonyls, cyclopentadienyls and β-diketonates, with no amide or alkoxide. Some vibrations, single points and gases' shapes were redone after its first scores. On 69 measured crystals the enthalpy's mean error was 13% in rev-vdW-DF2, 13% in r²SCAN-D4, 19% in r²SCAN+rVV10 and 11% in PBE0-D4, with biases of +8%, +3%, +17% and +3%. Part of that is the measurements', as two of one compound differ by 13% on average, in the 39 that have several. In rev-vdW-DF2 the change between 92 like pairs was off by 14 kJ/mol (81% of its mean size), with the right sign in 40 of the 53 changes of 10 kJ/mol or more. On 29, the kelvins at which a measured pressure is reached were off by 8%, 12%, 8% and 12%, in that order of methods, and the pressures by a mean 1.0, 1.6, 1.0 and 1.7 powers of ten. For the 16 metal-organics, hypothetical packings included, log10 of the calculated pressure over the measured one averaged +1.2, +1.9, +0.1 and +2.4, and 9 M(acac)3's entropies of sublimation were 12 to 20% too high, which r²SCAN+rVV10's high enthalpies offset. Hypothetical packings were off by 24% in 25 enthalpies and 15% in 6 temperatures, in rev-vdW-DF2. The worst temperature, ZrBr4's, was off by -44%."], "members": [{"member": "Zn2(C6H14NO)2(Et)2 (C6H14NO is CC([O-])CCN(C)C; Et is C[CH2-]) in P-1, COD 7703705", "note": "The relaxed volume is unusually far from the measured one.", "rev-vdW-DF2": 138.4, "r²SCAN-D4": 124.1, "r²SCAN+rVV10": 143.7, "PBE0-D4": 115.2}, {"member": "Zn2(C7H16NO)2(Et)2 (C7H16NO is CN(C)CCC(C)(C)[O-]; Et is C[CH2-]) in P2_1/c, COD 7703704", "rev-vdW-DF2": 129.7, "r²SCAN-D4": 113.9, "r²SCAN+rVV10": 133.3, "PBE0-D4": 107.3}, {"member": "Zn2(C8H18NO)2(Et)2 (C8H18NO is CC(CC(C)(C)[O-])N(C)C; Et is C[CH2-]) in P-1, COD 7703703", "rev-vdW-DF2": 142.4, "r²SCAN-D4": 125.7, "r²SCAN+rVV10": 146.8, "PBE0-D4": 117.6}, {"member": "Zn2(C8H18NO)2(Et)2 (C8H18NO is CC(CN(C)C)C(C)(C)[O-]; Et is C[CH2-]) in P2_1/c, COD 7703702", "rev-vdW-DF2": 139.6, "r²SCAN-D4": 122.1, "r²SCAN+rVV10": 143.8, "PBE0-D4": 112.9}, {"member": "Zn2(C10H12NO)2(Et)2 (C10H12NO is CC(C)N=c1cccccc1[O-]; Et is C[CH2-]) in P-1, COD 4075562", "rev-vdW-DF2": 176.6, "r²SCAN-D4": 170.4, "r²SCAN+rVV10": 191.0, "PBE0-D4": 163.5}, {"member": "Zn2(C10H14NO)2(Et)2 (C10H14NO is Cc1cccc(CC(C)(C)[O-])n1; Et is C[CH2-]) in P1, COD 4078425", "rev-vdW-DF2": 168.9, "r²SCAN-D4": 155.1, "r²SCAN+rVV10": 175.6, "PBE0-D4": 150.5}, {"member": "Zn2(C10H24N3O)2(Me)2 (C10H24N3O is CN(C)CC([O-])(CN(C)C)CN(C)C; Me is [CH3-]) in P2_1/c, COD 4306773", "rev-vdW-DF2": 165.9, "r²SCAN-D4": 150.0, "r²SCAN+rVV10": 178.6, "PBE0-D4": 132.6}, {"member": "Zn2(C10H24N3O)2(Et)2 (C10H24N3O is CN(C)CC([O-])(CN(C)C)CN(C)C; Et is C[CH2-]) in P-1, COD 4306774", "rev-vdW-DF2": 172.3, "r²SCAN-D4": 156.9, "r²SCAN+rVV10": 186.4, "PBE0-D4": 140.4}], "agreement": {"margin": 2.0, "all methods": {"on_each_member's_sign": {"agree": 8, "disagree": 0}, "on_each_pair's_order": {"agree": 24, "disagree": 2, "too_close_to_tell": 2}}, "r²SCAN-D4 against rev-vdW-DF2": {"on_each_member's_sign": {"agree": 8, "disagree": 0}, "on_each_pair's_order": {"agree": 25, "disagree": 0, "too_close_to_tell": 3}, "mean_difference": -14.5, "mean_absolute_difference_as_percent_of_the_mean_size": 9.4, "mean_absolute_difference_in_changes_between_members_as_percent_of_their_mean_size": 16.2}, "r²SCAN+rVV10 against rev-vdW-DF2": {"on_each_member's_sign": {"agree": 8, "disagree": 0}, "on_each_pair's_order": {"agree": 26, "disagree": 1, "too_close_to_tell": 1}, "mean_difference": 8.18, "mean_absolute_difference_as_percent_of_the_mean_size": 5.3, "mean_absolute_difference_in_changes_between_members_as_percent_of_their_mean_size": 24.9}, "PBE0-D4 against rev-vdW-DF2": {"on_each_member's_sign": {"agree": 8, "disagree": 0}, "on_each_pair's_order": {"agree": 26, "disagree": 1, "too_close_to_tell": 1}, "mean_difference": -24.2, "mean_absolute_difference_as_percent_of_the_mean_size": 15.7, "mean_absolute_difference_in_changes_between_members_as_percent_of_their_mean_size": 36.7}}}, {"quantity": "the temperature at which the crystal's vapour pressure is 133 Pa, in K", "methods_and_checks": ["Plane-wave PAW DFT in VASP 6.6.1, at 520 eV, without spin–orbit coupling. rev-vdW-DF2 relaxed the crystal, with its cell and in its starting symmetry unless a mode at Γ proved clearly unstable, and the free molecule. r²SCAN-D4, r²SCAN+rVV10 and, in all but the dearest crystals, PBE0-D4 are single points on those structures. The compound is taken to stay this crystal and to evaporate whole: melting, other crystal forms, the loss of a ligand and decomposition weren't calculated, so a value doesn't show that it can be sublimed. Every method shares rev-vdW-DF2's harmonic vibrations. The crystal has no thermal expansion or disorder, which overstates the entropy of sublimation and the pressure. The gas is ideal, with one conformer and any mirror image. Above its melting point the real pressure is the liquid's, which is lower. In a check against measurements, rev-vdW-DF2 met our marks for enthalpies and temperatures, but missed our mark for changes between like compounds. They're mostly halides, carbonyls, cyclopentadienyls and β-diketonates, with no amide or alkoxide. Some vibrations, single points and gases' shapes were redone after its first scores. On 69 measured crystals the enthalpy's mean error was 13% in rev-vdW-DF2, 13% in r²SCAN-D4, 19% in r²SCAN+rVV10 and 11% in PBE0-D4, with biases of +8%, +3%, +17% and +3%. Part of that is the measurements', as two of one compound differ by 13% on average, in the 39 that have several. In rev-vdW-DF2 the change between 92 like pairs was off by 14 kJ/mol (81% of its mean size), with the right sign in 40 of the 53 changes of 10 kJ/mol or more. On 29, the kelvins at which a measured pressure is reached were off by 8%, 12%, 8% and 12%, in that order of methods, and the pressures by a mean 1.0, 1.6, 1.0 and 1.7 powers of ten. For the 16 metal-organics, hypothetical packings included, log10 of the calculated pressure over the measured one averaged +1.2, +1.9, +0.1 and +2.4, and 9 M(acac)3's entropies of sublimation were 12 to 20% too high, which r²SCAN+rVV10's high enthalpies offset. Hypothetical packings were off by 24% in 25 enthalpies and 15% in 6 temperatures, in rev-vdW-DF2. The worst temperature, ZrBr4's, was off by -44%."], "members": [{"member": "Zn2(C6H14NO)2(Et)2 (C6H14NO is CC([O-])CCN(C)C; Et is C[CH2-]) in P-1, COD 7703705", "note": "The relaxed volume is unusually far from the measured one.", "rev-vdW-DF2": 441.0, "r²SCAN-D4": 393.0, "r²SCAN+rVV10": 459.0, "PBE0-D4": 364.0}, {"member": "Zn2(C7H16NO)2(Et)2 (C7H16NO is CN(C)CCC(C)(C)[O-]; Et is C[CH2-]) in P2_1/c, COD 7703704", "rev-vdW-DF2": 412.0, "r²SCAN-D4": 360.0, "r²SCAN+rVV10": 424.0, "PBE0-D4": 338.0}, {"member": "Zn2(C8H18NO)2(Et)2 (C8H18NO is CC(CC(C)(C)[O-])N(C)C; Et is C[CH2-]) in P-1, COD 7703703", "rev-vdW-DF2": 454.0, "r²SCAN-D4": 399.0, "r²SCAN+rVV10": 469.0, "PBE0-D4": 372.0}, {"member": "Zn2(C8H18NO)2(Et)2 (C8H18NO is CC(CN(C)C)C(C)(C)[O-]; Et is C[CH2-]) in P2_1/c, COD 7703702", "rev-vdW-DF2": 445.0, "r²SCAN-D4": 387.0, "r²SCAN+rVV10": 459.0, "PBE0-D4": 357.0}, {"member": "Zn2(C10H24N3O)2(Me)2 (C10H24N3O is CN(C)CC([O-])(CN(C)C)CN(C)C; Me is [CH3-]) in P2_1/c, COD 4306773", "rev-vdW-DF2": 419.0, "r²SCAN-D4": 415.0, "r²SCAN+rVV10": 473.0, "PBE0-D4": 375.0}, {"member": "Zn2(C10H24N3O)2(Et)2 (C10H24N3O is CN(C)CC([O-])(CN(C)C)CN(C)C; Et is C[CH2-]) in P-1, COD 4306774", "rev-vdW-DF2": 421.0, "r²SCAN-D4": 419.0, "r²SCAN+rVV10": 476.0, "PBE0-D4": 382.0}], "agreement": {"margin": 5.0, "all methods": {"on_each_member's_sign": {"agree": 6, "disagree": 0}, "on_each_pair's_order": {"agree": 7, "disagree": 6, "too_close_to_tell": 2}}, "r²SCAN-D4 against rev-vdW-DF2": {"on_each_member's_sign": {"agree": 6, "disagree": 0}, "on_each_pair's_order": {"agree": 7, "disagree": 6, "too_close_to_tell": 2}, "mean_difference": -36.5, "mean_absolute_difference_as_percent_of_the_mean_size": 8.4, "mean_absolute_difference_in_changes_between_members_as_percent_of_their_mean_size": 141.9}, "r²SCAN+rVV10 against rev-vdW-DF2": {"on_each_member's_sign": {"agree": 6, "disagree": 0}, "on_each_pair's_order": {"agree": 7, "disagree": 5, "too_close_to_tell": 3}, "mean_difference": 28.0, "mean_absolute_difference_as_percent_of_the_mean_size": 6.5, "mean_absolute_difference_in_changes_between_members_as_percent_of_their_mean_size": 109.7}, "PBE0-D4 against rev-vdW-DF2": {"on_each_member's_sign": {"agree": 6, "disagree": 0}, "on_each_pair's_order": {"agree": 7, "disagree": 5, "too_close_to_tell": 3}, "mean_difference": -67.3, "mean_absolute_difference_as_percent_of_the_mean_size": 15.6, "mean_absolute_difference_in_changes_between_members_as_percent_of_their_mean_size": 117.5}}}]}